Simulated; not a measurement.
{"formula": "TiF3", "space_group": "Pm-3m", "property": "relaxed structure and ground state", "method": {"name": "PBE", "program": "VASP 6.6.1", "in_general": "The crystal is relaxed with density functional theory in VASP, a plane-wave PAW code, using PBE, a GGA functional, with spin. DFT starts from a learned potential's guess (PET-MAD or PET-OMat) where that lies near the starting structure, and from the starting structure too where the guess goes far. A few collinear magnetic orders are tried wherever a moment survives, and the relaxation keeps the starting symmetry unless such an order lowers it. All this is at 0 K, for perfectly ordered crystals, without zero-point energy, spin–orbit coupling, a Hubbard U or long-range dispersion forces. VASP gives the energies, forces and stresses, and our own optimiser moves the atoms and the cell, with the stress corrected for the finite cutoff.", "caveats": ["The ground state's runs didn't search the filling of the open d or f shell, so a state of lower energy, perhaps with a gap, may have been missed."]}, "notes": ["The Ti ions lie on a symmetry axis with their d level partly filled, and no run started from a Jahn–Teller distortion that alternates from ion to ion. So PBE could have missed a gap that needs such a distortion, or an order of the orbitals or charges."], "values": {"volume_Å3_per_atom": 15.35, "density_g_per_cm3": 2.84, "formation_energy_eV_per_atom": -3.348, "band_gap_eV": 0.0, "magnetic_order": "ferromagnetic", "net_spin_moment_μB_per_formula_unit": 1.0, "largest_atomic_spin_moment_μB": 0.72}, "structure": {"cell": {"a": 3.945}, "sites": [["Ti", "1a", 0, 0, 0], ["F", "3d", 0.5, 0, 0]], "relaxed_in": "PBE", "starting_structure": "a measured one from the Crystallography Open Database", "before_relaxation": {"space_group": "R-3c", "cell": {"a": 5.434, "c": 13.642}, "sites": [["Ti", "6b", 0, 0, 0], ["F", "18e", 0.4397, 0, 0.25]]}}, "measured": ["The calculation began from the structure of COD 1540115 (Hoppe and Becker, Zeitschrift für anorganische und allgemeine Chemie 568, 126, 1989)."], "notes_on_the_results": {"notes": ["Relaxed TiF₃: space group Pm-3m, 4 atoms in the primitive cell, 15.35 Å³ per atom, 2.84 g/cm³", "The crystal began in space group R-3c with 8 atoms in the primitive cell, and ended within 0.03 Å of this higher symmetry.", "Neighbours: Ti has 6 F at 1.97 Å [TiF₆ octahedron]. F has 2 Ti at 1.97 Å (180° apart). The shortest Ti–Ti distance is 3.94 Å.", "DFT ends in this structure both from the starting structure and from a learned potential's guess.", "Formation energy: −3.348 eV per atom, from hcp Ti (space group P6_3/mmc) and F₂ molecules.", "Magnetism: ferromagnetic, with a net moment of 1.00 μB per formula unit (μ₀M = 0.190 T). The pairs that F bridges at over 140° are Ti–F–Ti at 3.94 Å (180°). The moments within atomic spheres, whose radii are about 0.4 of each atom's shortest bond and so grow with it, are Ti 0.72 μB.", "This is the lowest state found from seven collinear starts. On the structure relaxed from parallel spins, rougher runs with fewer k-points give the states these energies in meV per Ti, by the share of Ti–Ti pairs that are opposed: parallel, 0; 1/6 at 3.95 Å, +27; 1/3 at 3.95 Å, +35; half at 3.95 Å, +42. With each relaxed and with the full k-points, the best other state of short period lies 34 meV per Ti higher. An order that turns over less often, as with two layers up and two down, or unevenly, as with one spin in four, lies closer to parallel spins, at +20 meV per Ti with the full k-points, but isn't counted as the best other state. The list leaves out further states, from +69 up.", "Band gap (PBE): none, so it is a metal. The density of states at the Fermi level, averaged over about 0.1 eV, is 0.55 per eV per atom. Its spin polarisation is 100%, in favour of the majority spin. It is a half-metal: the minority spin has a gap of 5.82 eV, with the Fermi level 5.37 eV above the gap's lower edge."]}, "run_times": {"this_calculation": ["VASP, PBE single point, 7 runs: from 16 s (8 atoms, 50 k-points, spin-polarised, light settings) to 62 s (8 atoms, 5×5×5 k-mesh, spin-polarised, light settings) on 16 vCPUs, summing to 3.5 min.", "VASP, PBE single point, 4 runs (spin-polarised, light settings): from 68 s (16 atoms, 64 k-points) to 7.8 min (32 atoms, 32 k-points) on 32 vCPUs, summing to 11 min.", "The learned potential PET-OMat, finite-difference Hessian to precondition DFT's relaxation, 8 runs: from 8 s (8 atoms) to 13 s (32 atoms) on 4 vCPUs (AMD EPYC), summing to 81 s.", "VASP, PBE relaxation, 5 runs (8 atoms): from 82 s (7×7×7 k-mesh, spin-polarised, 2 steps) to 3.0 min (6×6×6 k-mesh, spin-polarised, 5 steps) on 16 vCPUs (AMD EPYC), summing to 10 min.", "VASP, PBE relaxation, 4 runs (spin-polarised): from 3.7 min (16 atoms, 200 k-points, 2 steps) to 34 min (32 atoms, 128 k-points, 2 steps) on 32 vCPUs, summing to 76 min.", "VASP, PBE single point with band energies (4 atoms, 2,048 k-points, bands at 116 k-points, spin-polarised): 46 s on 16 vCPUs (AMD EPYC).", "Together these used 50 vCPU-hours."]}}